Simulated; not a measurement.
{"formula": "AgNiFeF6", "space_group": "P-31c", "property": "magnetic ordering temperature, exchange couplings and magnons", "method": {"name": "r²SCAN+U (U = 2.4 eV on Ni and 2.5 eV on Fe) fit to collinear orders' energies, with a classical Monte Carlo", "program": "The DFT code and UppASD 6.0.2", "known_error": "On oxides and fluorides with a U it was mostly too low, and came within a quarter of the measured ordering temperature for 7 of 9 in our first test but only 1 of 11 in a second, where it gave 0.1 to 2 times the measured one, and it was far too high for a ferromagnetic iodide."}, "notes": ["These values belong to the calculated collinear order, which may well not be the real one, and another order would have others.", "The couplings are from the energies of collinear orders, with the relaxed crystal held. 15 runs were made, in cells of up to 36 atoms. The k-meshes have 24 to 48 points.", "The magnons are from linear spin-wave theory without anisotropy.", "The Curie–Weiss temperature is much rougher than an ordering temperature, and can have the wrong sign where couplings compete.", "A coupling's neighbours are the number of such pairs that an atom of its first site has, on average.", "With a U the couplings and magnons may still be too strong. Classical spins order too low, which can hide that in the temperature.", "The remaining notes are on the crystal's structure and ground state.", "In our tests on five chlorides and bromides, the gap in r²SCAN with a U was up to 1.5 eV too narrow. We have tested no fluoride, whose gap may be several eV too narrow.", "r²SCAN+U can choose the wrong magnetic order, or give one to a crystal that really has none."], "caution": "Some of these results are doubtful; see the notes after them.", "values": {"neel_temperature_K": 6.3, "mean_field_temperature_K": 11, "curie_weiss_temperature_K": -16, "model_keeps_the_order": true, "magnon_bandwidth_meV": 3.0, "fastest_magnon_speed_km_per_s": 0.34, "mean_spins_with_what_they_induce_μB": {"Ni": 2.0, "Fe": 5.0}, "chief_couplings": [{"pair": "Ni–Fe", "distance_Å": 3.05, "neighbours": 3, "spins": "opposed", "J_meV": -1.0}, {"pair": "Ni–Fe", "distance_Å": 6.09, "neighbours": 3, "spins": "opposed", "J_meV": -0.06}, {"pair": "Ni–Fe", "distance_Å": 7.34, "neighbours": 6, "spins": "parallel", "J_meV": -0.03}, {"pair": "Fe–Fe", "distance_Å": 5.28, "neighbours": 6, "spins": "parallel", "J_meV": -0.17}, {"pair": "Fe–Fe", "distance_Å": 5.94, "neighbours": 6, "spins": "opposed", "J_meV": -0.17}]}, "structure": {"cell": {"a": 5.275, "c": 10.195}, "sites": [["Ag", "2b", 0, 0, 0], ["Ni", "2c", "1/3", "2/3", 0.25], ["Fe", "2d", "2/3", "1/3", 0.25], ["F", "12i", 0.0086, 0.3745, 0.6457]], "relaxed_in": "r²SCAN+U (U = 2.4 eV on Ni and 2.5 eV on Fe)", "starting_structure": "a calculated one from the Alexandria database"}, "ground_state": {"method": "r²SCAN+U", "program": "dft", "energy_above_hull_meV_per_atom": 34, "magnetic_order": "antiferromagnetic", "kind_of_order_is_decided_in_this_method": false}, "notes_on_the_results": {"notes": ["They are fitted to E = −Σ J e·e over pairs of unit vectors, so a positive J favours parallel spins. There are 8 couplings, out to 7.3 Å, which take in those of longer bonds. Of the couplings, 3 are too small to tell from none, and taken as none. The fit misses the energies by 0.06 meV per spin, where those energies span 3.7 meV per spin. With only 7 of the couplings it misses by 0.07, so the others may be standing in for something else, and the results are rough.", "All of one atom's couplings add up to: Ni +2.97, Fe +2.97 meV. In such a sum each counts as positive where it favours this order. In the model, parallel spins lie 3.7 meV per spin above this order, with the structure held.", "In the model this order is stable against every small turn, so no spiral, canting or other order lies lower.", "With the same couplings, quantum spins that all had one S would have mean-field and Curie–Weiss temperatures (S + 1)/S times as large as these classical ones. But the model's moments differ in size, and if the real spins do too, no such factor holds.", "The remaining notes are on the crystal's structure and ground state.", "The magnetic order is undecided, since the lowest states are too close to rank with confidence."]}, "run_times": {"this_property": ["r²SCAN+U single point, 6 runs (18 atoms, 48 k-points, spin-polarised): 16 to 32 s each on 4 vCPUs (AMD EPYC), summing to 2.4 min.", "r²SCAN+U single point, 9 runs (36 atoms, 24 k-points, spin-polarised): 18 to 38 s each on 16 vCPUs (AMD EPYC), summing to 3.7 min.", "UppASD, classical Heisenberg Monte Carlo temperature scan with the model's ground state and spin waves (4 spins and 36 couplings per cell, supercells of some thousands of spins): 27 s on 16 vCPUs (Intel Xeon).", "Together these used 76 vCPU-minutes."]}}